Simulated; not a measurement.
{"formula": "Ba3Pt2Ga2", "space_group": "Immm", "property": "optical response and colour of a metal", "method": {"name": "r²SCAN", "program": "dft", "known_error": "In our tests on 21 metals, its reflectance near 633 nm missed the measured one by 4 percentage points in the median, but by 19 to 28 in copper, TiN and AuAl₂, and in an earlier test by 38 in VN."}, "notes": ["The spectrum is that of independent particles, without local fields or spin–orbit coupling. The free electrons' damping isn't calculated, but taken as 0.1 eV. The transitions between bands are smeared by 0.1 eV, and their lifetimes, which would smooth peaks and dips, are left out.", "A reflectance is a flat surface's at normal incidence, and the colour is that of its mirror reflection in daylight. They and ε are means over polarisations. The film is free-standing and has that mean ε, and the sunlight is AM1.5G. The sphere is far smaller than the wavelength, and a value for a range is a mean over photon energy.", "The lowest plasmon is taken as the first energy at which ε₁ rises through zero with an ε₂ under 2, or under 5 if that zero is sharp. The strongest peak of energy loss can lie far higher. Over 8 eV ε₁ often grazes zero, so the plasmon can be many eV wide, and another zero could have counted. Its energy hasn't been tested against measurement."], "values": {"unscreened_plasma_energy_of_free_electrons_eV": 2.9, "least_unscreened_plasma_energy_over_polarisations_eV": 1.9, "polarisation_of_plasmon_and_onset": "along a", "lowest_plasmon_eV": 8.94, "interband_onset_eV": null, "reflectance_percent": {"450 nm": 45, "550 nm": 46, "633 nm": 50, "650 nm": 51}, "permittivity_at_633_nm": {"ε1": -2.0, "ε2": 12}, "interband_ε2": {"0.5 eV": 43, "0.75 eV": 27, "1 eV": 21, "1.25 eV": 22, "1.5 eV": 18, "2 eV": 11, "3 eV": 7.7, "5 eV": 6.1}, "plasmonic_quality_−ε1/ε2_at_633_nm": 0.17, "colour_CIELAB": {"L*": 74, "a*": 0, "b*": 2, "C*": 2}, "sunlight_absorbed_by_an_opaque_piece_percent": 49, "daylight_through_a_10_nm_film_percent": 38, "width_of_hyperbolic_range_eV": 0.0, "absorption_of_a_small_sphere_in_water_um2_per_um3": {"400 to 700 nm": 23, "700 to 1350 nm": 7.0}, "mean_interband_ε2_from_800_to_2500_nm": 24}, "structure": {"cell": {"a": 4.524, "b": 4.982, "c": 18.273}, "sites": [["Ba", "2a", 0, 0, 0], ["Ba", "4j", 0.5, 0, 0.1902], ["Pt", "4j", 0.5, 0, 0.367], ["Ga", "4i", 0, 0, 0.4301]], "relaxed_in": "r²SCAN", "starting_structure": "a calculated one from the Alexandria database"}, "ground_state": {"method": "r²SCAN", "program": "dft", "energy_above_hull_meV_per_atom": 70, "magnetic_order": "none"}, "notes_on_the_results": {"notes": ["The free electrons' plasma energy is 2.90 eV (4.1 along a, 1.9 along b and 2.2 along c). The plasmon is given for light polarised along a, where the crystal conducts best. With the transitions between bands, the lowest plasmon lies at 8.94 eV, where that polarisation's ε₁ rises through zero and ε₂, with the free electrons' part, is 1.3.", "For light polarised along a, the ε₂ of the transitions between bands is already over 1 at 0.3 eV, the lowest energy that is looked at, so no onset is given. A clear window, in which it stays under 1 just above the plasmon, is looked for only where the plasmon lies under 5 eV.", "At 633 nm, by axis, ε is −9.8 + 11i along a, 2.3 + 8.4i along b and 1.4 + 16i along c. Depending on the polarisation, it reflects 67% along a, 35% along b and 48% along c, a contrast of 32 points.", "The absorption of a small sphere of it in water has no strong, clear peak between 0.5 and 5 eV, but rises to 82 μm² per μm³ by 5 eV. The sphere's plasmon needs ε₁ near −3.5 and a small ε₂.", "From 0.78 eV to 4.94 eV, ε₁ is negative for one polarisation and positive for another, and that is the widest of several such stretches. But to count as hyperbolic it has to be larger in size than ε₂ in both, and no such range is 0.05 eV wide. Within that stretch it comes nearest at 2.56 eV, where ε is −6.1 + 7.4i along a, 5.7 + 6.5i along b and −4.6 + 12i along c."]}, "run_times": {"this_property": ["r²SCAN single point with independent-particle optics (7 atoms, 320 k-points, 160-point k-mesh for the optics, 130 bands, k·p interpolation between the k-points): 65 s on 4 vCPUs (AMD EPYC)."]}}